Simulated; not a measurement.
{"formula": "La2SnSb", "space_group": "Cmcm", "property": "optical response and colour of a metal", "method": {"name": "r²SCAN+rVV10", "program": "dft", "known_error": "In our tests on 21 metals, its reflectance near 633 nm missed the measured one by 4 percentage points in the median, but by 19 to 28 in copper, TiN and AuAl₂, and in an earlier test by 38 in VN."}, "notes": ["The spectrum is that of independent particles, without local fields or spin–orbit coupling. The free electrons' damping isn't calculated, but taken as 0.1 eV. The transitions between bands are smeared by 0.1 eV, and their lifetimes, which would smooth peaks and dips, are left out.", "A reflectance is a flat surface's at normal incidence, and the colour is that of its mirror reflection in daylight. They and ε are means over polarisations. The film is free-standing and has that mean ε, and the sunlight is AM1.5G. The sphere is far smaller than the wavelength, and a value for a range is a mean over photon energy.", "r²SCAN+rVV10 misplaces the f levels of La, so the transitions from or to them are unreliable.", "The lowest plasmon is taken as the first energy at which ε₁ rises through zero with an ε₂ under 2, or under 5 if that zero is sharp. The strongest peak of energy loss can lie far higher. Over 8 eV ε₁ often grazes zero, so the plasmon can be many eV wide, and another zero could have counted. Its energy hasn't been tested against measurement."], "values": {"unscreened_plasma_energy_of_free_electrons_eV": 2.06, "least_unscreened_plasma_energy_over_polarisations_eV": 1.68, "polarisation_of_plasmon_and_onset": "along c", "lowest_plasmon_eV": 13.17, "interband_onset_eV": null, "reflectance_percent": {"450 nm": 41, "550 nm": 40, "633 nm": 42, "650 nm": 42}, "permittivity_at_633_nm": {"ε1": 7.2, "ε2": 14}, "interband_ε2": {"0.5 eV": 19, "0.75 eV": 15, "1 eV": 17, "1.25 eV": 12, "1.5 eV": 9.8, "2 eV": 13, "3 eV": 13, "5 eV": 9.1}, "colour_CIELAB": {"L*": 70, "a*": 1, "b*": 0, "C*": 1}, "sunlight_absorbed_by_an_opaque_piece_percent": 58, "daylight_through_a_10_nm_film_percent": 34, "width_of_hyperbolic_range_eV": 0.0, "absorption_of_a_small_sphere_in_water_um2_per_um3": {"400 to 700 nm": 13, "700 to 1350 nm": 5.6}, "mean_interband_ε2_from_800_to_2500_nm": 14}, "structure": {"cell": {"a": 4.729, "b": 25.18, "c": 4.504}, "sites": [["La", "4c", 0, 0.0637, 0.25], ["La", "4c", 0, 0.3156, 0.25], ["Sn", "4c", 0, 0.4575, 0.25], ["Sb", "4c", 0, 0.1882, 0.25]], "relaxed_in": "r²SCAN+rVV10", "starting_structure": "a calculated one from the Alexandria database"}, "ground_state": {"method": "r²SCAN+rVV10", "program": "dft", "energy_above_hull_meV_per_atom": 14, "magnetic_order": "none"}, "notes_on_the_results": {"notes": ["The free electrons' plasma energy is 2.06 eV (1.7 along a, 1.7 along b and 2.6 along c). The plasmon is given for light polarised along c, where the crystal conducts best. That polarisation's ε₁ first rises through zero at 0.54 eV, but with an ε₂ of 19 that is too damped to count as a plasmon. The lowest zero that is sharp, or has little loss, is the plasmon at 13.17 eV.", "Up to 8 eV, the mean ε₂ of the transitions between bands has a local peak of 15 at 1.8 eV. For light polarised along c, the ε₂ of the transitions between bands is already over 1 at 0.3 eV, the lowest energy that is looked at, so no onset is given. A clear window, in which it stays under 1 just above the plasmon, is looked for only where the plasmon lies under 5 eV.", "At 633 nm, by axis, ε is 8.6 + 9.5i along a, 8.9 + 16i along b and 4.0 + 16i along c. Depending on the polarisation, it reflects 36% along a, 44% along b and 46% along c, a contrast of 10 points.", "Between 0.5 and 5 eV, a small sphere of it in water absorbs with its most prominent peak at 1.28 eV, where its cross-section for each volume is 6.9 μm² per μm³ and ε is 4.4 + 10i for the polarisation that absorbs most. By 5 eV that cross-section has risen further, to 50. The sphere's plasmon needs ε₁ near −3.5 and a small ε₂.", "From 3.50 eV to 4.38 eV, ε₁ is negative for one polarisation and positive for another, and that is the widest of several such stretches. But to count as hyperbolic it has to be larger in size than ε₂ in both, and no such range is 0.05 eV wide. Within that stretch it comes nearest at 3.61 eV, where ε is 0.48 + 11i along a, −1.5 + 12i along b and 1.4 + 12i along c."]}, "run_times": {"this_property": ["r²SCAN+rVV10 single point with independent-particle optics (8 atoms, 270 k-points, 172 bands, k·p interpolation between the k-points): 2.7 min on 4 vCPUs (AMD EPYC)."]}}